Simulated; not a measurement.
{"formula": "MgGaAs", "space_group": "C2", "property": "effective masses", "method": {"name": "r²SCAN without spin–orbit coupling or phonons, as the bare bands' conductivity masses, averaged over each edge's carriers at 300 K", "program": "The DFT code and BoltzTraP2 26.3.1", "known_error": "In our tests against HSE06 with spin–orbit coupling, r²SCAN's mean masses were 8% off for the electrons of 12 semiconductors and 13% off for the holes of nine, which were mostly too light."}, "notes": ["A carrier's mass is the harmonic mean over directions.", "The distance to the next band is the least at one k-point, among the states within 0.1 eV of the edge.", "Coordinates of k are in the reciprocal axes of the conventional cell."], "caution": "The crystal's structure or ground state is in some doubt; see the notes after the results.", "values": {"electron_mass_mₑ": 0.32, "electron_masses_by_direction_mₑ": {"along b": 0.18, "at 2° from the normal to the ab plane": 0.37, "at 2° from a": 0.84}, "electron_density_of_states_mass_mₑ": 0.55, "effective_density_of_conduction_states_at_300_K_per_cm3": 1e+19, "conduction_bottom_at": "zone-boundary point k = (1, 0, 0)", "distance_to_the_next_conduction_band_eV": 0.42, "hole_mass_mₑ": 0.29, "hole_masses_by_direction_mₑ": {"along b": 0.13, "at 3° from a": 0.63, "at 3° from the normal to the ab plane": 0.9}, "hole_density_of_states_mass_mₑ": 0.66, "effective_density_of_valence_states_at_300_K_per_cm3": 1.3e+19, "valence_top_at": "near k = (0.5, 0, −0.33)", "distance_to_the_next_valence_band_eV": 0.95}, "structure": {"cell": {"a": 7.859, "b": 4.545, "c": 7.936, "beta": 108.54}, "sites": [["Mg", "4c", 0.2322, 0, 0.1499], ["Ga", "4c", 0.1925, 0.0612, 0.5131], ["As", "4c", 0.0868, 0.998, 0.785]], "relaxed_in": "r²SCAN", "starting_structure": "a calculated one from the Alexandria database"}, "ground_state": {"method": "r²SCAN", "program": "dft", "energy_above_hull_meV_per_atom": 117, "magnetic_order": "none"}, "notes_on_the_results": {"notes": ["The remaining notes are on the crystal's structure and ground state.", "In r²SCAN, a gap as narrow as this crystal's is often half the real one, or less."]}, "run_times": {"this_property": ["r²SCAN single point with band energies, 2 runs (6 atoms, 196 k-points): 10 s (bands at 1 k-point) and 18 s (bands at 115 k-points) on 4 vCPUs (AMD EPYC).", "r²SCAN single point with band energies, 4 runs (6 atoms, 196 k-points): from 7 s (bands at 250 k-points) to 9 s (bands at 320 k-points) on 16 vCPUs (AMD EPYC), summing to 33 s.", "BoltzTraP2, band interpolation and Boltzmann transport (6 atoms, 3 bands, 610 irreducible k-points): 8 s on 4 vCPUs (Intel Xeon).", "Together these used 11 vCPU-minutes."]}}